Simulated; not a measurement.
{"formula": "ScAg2Al", "space_group": "Fm-3m", "property": "dilute substitutional solute", "of": {"solute": "Cu"}, "method": {"name": "r²SCAN supercell, relaxed in a fixed cell and corrected for its strain", "program": "dft", "known_error": "In pure non-magnetic metals, plain r²SCAN missed 22 measured heats of solution by 0.13 eV on average and up to 0.5, 32 changes of volume by 0.6 Å³ and up to 3.8, with transition metals' the worst, and 18 bindings with a vacancy by 0.07 eV and up to 0.2, and all three heats at saturation were 0.3 to 0.7 eV too high; no compound was checked."}, "notes": ["One atom of Cu took the place of one of Ag or Al or Sc in a supercell of 48 atoms that repeats every 9.3 Å, and the atoms were relaxed in the fixed cell. Each of three unlike sites was calculated."], "values": {"replaces": "Ag", "heat_of_solution_from_its_element_eV": -0.12, "chemical_potential_of_the_replaced_atom_for_that_heat_from_its_element_eV": -0.07, "heat_of_solution_at_saturation_eV": 0.17, "change_of_volume_Å3_per_solute_atom": -5.7, "strongest_binding_with_a_neighbouring_vacancy_that_is_not_rare_at_that_chemical_potential_eV": 0.05, "that_vacancy_is_of": "Ag"}, "structure": {"cell": {"a": 6.559}, "sites": [["Sc", "4a", 0, 0, 0], ["Ag", "8c", 0.25, 0.25, 0.25], ["Al", "4b", 0.5, 0.5, 0.5]], "relaxed_in": "r²SCAN", "starting_structure": "a measured one from the Crystallography Open Database"}, "ground_state": {"method": "r²SCAN", "program": "dft", "energy_above_hull_meV_per_atom": 0, "magnetic_order": "none"}, "notes_on_the_results": {"notes": ["Its heat of solution on Ag is −0.12 eV, counted from fcc Cu (space group Fm-3m), so dissolving it gives off heat. That is for the growth of the host that favours the solute most, with a chemical potential, counted from the element at 0 K, of −0.07 eV for Ag, in equilibrium with solid ScAg₂ from the Materials Project and solid Sc₂AgAl₃ from our own calculations. The heat would be 0.63 eV on Al and 0.98 eV on Sc, in the growth that favours each. So those differences needn't be site preferences. The Cu prefers the site of Ag to that of Al by 0.76 eV where the host is grown poorest in Ag, the site of Ag to that of Al by 0.72 eV where it is poorest in Al, and the site of Ag to that of Al by 0.81 eV where it is poorest in Sc. At saturation the heat on Ag is 0.17 eV, with chemical potentials, counted from the elements at 0 K, of −0.27 eV for Cu and −0.05 eV for Ag, in equilibrium with solid ScAg₂ from the Materials Project, solid ScCuAl₂ from Alexandria and solid Sc₂Cu₆Al₅ (structure by analogy). That heat depends on how stable solid ScCuAl₂ and solid Sc₂Cu₆Al₅ really are, for which only a predicted structure was used. The higher the heat at saturation, the less dissolves.", "With the Cu on Ag, relaxing moves the nearest atoms: 4 Sc by 0.10 Å inwards; 4 Al by 0.07 Å inwards; 6 Ag by 0.03 Å outwards. The Cu stays on the site, and as nearest neighbours has 4 Sc at 2.74 Å, 4 Al at 2.77 Å and 6 Ag at 3.31 Å. By the cell's stress and the host's bulk modulus, each atom of Cu would shrink the crystal by 5.7 Å³, or 32% of a mean atom's volume. The Cu has next to no moment.", "On Al the Cu would change the volume by −2.9 Å³, and has 8 Ag at 2.82 Å and 6 Sc at 3.27 Å. On Sc it would change the volume by −7.1 Å³, and has 8 Ag at 2.67 Å and 6 Al at 3.34 Å.", "Its binding energy with a vacancy of Ag at 3.28 Å is 0.05 eV, so they attract. There the Cu, which is on Ag, moves 0.02 Å away from the empty site. With other neighbours it is −0.05 eV for Sc at 2.84 Å and −0.12 eV for Al at 2.84 Å. Each is counted from the solute and the vacancy in cells of their own, with every cell corrected for its strain. A lone vacancy takes 0.64 eV on Ag, 0.77 eV on Sc and 1.79 eV on Al, in the growth for which the heat of solution is given. A kind that takes over 0.3 eV more than the cheapest is rare, and its binding doesn't count.", "No site between the atoms was calculated. Each cell was relaxed again after the Cu, or a lone vacancy's neighbour, had been pushed 0.3 Å off its place, so that no symmetry could hold it. That lowered the cell's energy by 0.25 eV for the lone vacancy of Sc, and the results above are for that form. A lower form may still have been missed. Zero-point motion and the entropy of vibrations are left out."]}, "run_times": {"this_property": ["Choice of a supercell: 2 s on 16 vCPUs (Intel Xeon).", "r²SCAN single point, 2 runs: 54 s (4 atoms, 2,304 k-points) and 62 s (47 atoms, 18 k-points, spin-polarised) on 4 vCPUs.", "r²SCAN single point, 24 runs: from 18 s (4 atoms, 2,304 k-points) to 4.0 min (47 atoms, 192 k-points) on 16 vCPUs, summing to 27 min.", "r²SCAN relaxation in a fixed cell, 28 runs (18 k-points): from 17 s (48 atoms, 4 steps) to 1.8 min (47 atoms, 7 steps) on 16 vCPUs, summing to 17 min.", "Together these used 12 vCPU-hours.", "Its runs, timed or not, include those on the perfect crystal, but not any shared ones behind its elements' energies and its competing phases."]}}